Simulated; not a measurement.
{"formula": "HfSnF6", "space_group": "C2/m", "property": "effective masses", "method": {"name": "r²SCAN without spin–orbit coupling or phonons, as the bare bands' conductivity masses, averaged over each edge's carriers at 300 K", "program": "The DFT code and BoltzTraP2 26.3.1", "known_error": "In our tests against HSE06 with spin–orbit coupling, r²SCAN's mean masses were 8% off for the electrons of 12 semiconductors and 13% off for the holes of nine, which were mostly too light."}, "notes": ["A carrier's mass is the harmonic mean over directions.", "The distance to the next band is the least at one k-point, among the states within 0.1 eV of the edge.", "Spin–orbit coupling on its heavy atoms can change the masses markedly.", "Coordinates of k are in the reciprocal axes of the conventional cell.", "The remaining notes are on the crystal's structure and ground state.", "The gap of a halide in r²SCAN is typically 25 to 35% too narrow, by our tests.", "With spin–orbit coupling a gap in r²SCAN is usually too narrow, so it needn't be nearer the real one than the gap without."], "caution": "The crystal's structure or ground state is in some doubt; see the notes after the results.", "values": {"electron_mass_mₑ": 0.93, "electron_masses_by_direction_mₑ": {"along b": 0.85, "along c": 0.88, "normal to the bc plane": 1.1}, "electron_density_of_states_mass_mₑ": 1.7, "effective_density_of_conduction_states_at_300_K_per_cm3": 5.4e+19, "conduction_bottom_at": "zone-boundary point k = (1, 0, −0.5)", "distance_to_the_next_conduction_band_eV": 0.35, "hole_mass_mₑ": 0.91, "hole_masses_by_direction_mₑ": {"along b": 0.87, "along c": 0.89, "normal to the bc plane": 0.96}, "hole_density_of_states_mass_mₑ": 1.8, "effective_density_of_valence_states_at_300_K_per_cm3": 6.3e+19, "valence_top_at": "zone-boundary point k = (0.5, 0.5, 0)", "distance_to_the_next_valence_band_eV": 2.89}, "structure": {"cell": {"a": 10.568, "b": 6.23, "c": 6.101, "beta": 125.18}, "sites": [["Hf", "2a", 0, 0, 0], ["Sn", "2d", 0, 0.5, 0.5], ["F", "4i", 0.2268, 0, 0.1563], ["F", "8j", 0.0351, 0.2275, 0.262]], "relaxed_in": "r²SCAN", "starting_structure": "a calculated one from the Alexandria database"}, "ground_state": {"method": "r²SCAN", "program": "dft", "energy_above_hull_meV_per_atom": 75, "magnetic_order": "none"}, "notes_on_the_results": {"notes": ["The remaining notes are on the crystal's structure and ground state.", "The crystal's relaxation moved far from the starting structure.", "The crystal lies 75 meV per atom above another structure of this formula, one built by analogy with a form of ZrSnF₆, in space group P2/c."]}, "run_times": {"this_property": ["r²SCAN single point with band energies (8 atoms, 60 k-points, bands at 100 k-points): 12 s on 4 vCPUs (AMD EPYC).", "r²SCAN single point with band energies, 4 runs (8 atoms, 60 k-points): from 6 s (bands at 276 k-points) to 11 s (bands at 264 k-points) on 16 vCPUs (AMD EPYC), summing to 36 s.", "BoltzTraP2, band interpolation and Boltzmann transport (8 atoms, 3 bands, 612 irreducible k-points): 7 s on 4 vCPUs (AMD EPYC).", "Together these used 11 vCPU-minutes."]}}